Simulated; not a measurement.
{"formula": "K2Pt(CO3)2", "space_group": "C2/m", "property": "orbital make-up of the electronic states", "method": {"name": "r²SCAN, with Löwdin's projections of the states", "program": "our DFT code", "known_error": "In our tests on 61 crystals, our DFT code and VASP agreed within 0.05 eV on a centre and 1 point on a share nine times in ten, but another choice of orbitals often changes a share by 10 to 60% of itself, and typically moves a centre by 0.1 eV, or by 0.3 for an early metal's d and 0.7 for a metal's p."}, "notes": ["Our DFT code projects the states on free atoms' orbitals, made orthogonal by Löwdin's method, and our own script averages over energy, so counts and shares are approximate.", "A shell's centre is the mean energy of the middle 80% of its filled states, over all its element's atoms, and its marks are the means around their 10% and 90% points. Its count includes its share of the bonds, so a formally empty shell has one too.", "What a shell has below the lowest energy that is counted, as in the 2s bands of N, O and F, is left out, so its count can be short.", "Energies are from the valence-band top, and states are counted down to −12 eV, or −17 for K 3p. A shell may have gaps between its marks, so its centre is a mean and needn't be a level. Weight in a distant band can pull a mark far out, and the centre too.", "The shares of the highest filled and the lowest empty state are means over any states that are degenerate with them. Those within 0.3 eV can differ, since a flatter band nearby can outweigh that state.", "The rest of the states lies in shells that aren't named, such as most elements' outer s, or in no orbital, as between the atoms. Most metals' empty p shells aren't projected on, so their neighbours' counts and shares take in part of that weight.", "These states are calculated without spin–orbit coupling, which would split Pt 5d.", "The remaining notes are on the crystal's structure and ground state.", "In our tests on compounds of Rh, Ir, Pd, Pt or Au with oxygen or a halogen, the gap in r²SCAN was typically 30 to 50% narrower than HSE06's, which may itself be too wide."], "values": {"filled_shells": {"K 3p": {"electrons_per_atom": 6.0, "centre_eV": -12.51, "lower_mark_eV": -12.6, "upper_mark_eV": -12.4}, "Pt 5d": {"electrons_per_atom": 8.4, "centre_eV": -1.8, "lower_mark_eV": -6.0, "upper_mark_eV": -0.4}, "C 2p": {"electrons_per_atom": 1.4, "centre_eV": -7.3, "lower_mark_eV": -8.4, "upper_mark_eV": -5.2}, "O 2p": {"electrons_per_atom": 4.7, "centre_eV": -4.54, "lower_mark_eV": -8.6, "upper_mark_eV": -1.5}}, "shares_within_0.3_eV_of_the_valence_band_top_percent": {"Pt 5d": 53, "O 2p": 44, "the rest": 3}, "shares_within_0.3_eV_of_the_conduction_band_bottom_percent": {"Pt 5d": 55, "O 2p": 23, "C 2p": 11, "the rest": 11}, "shares_of_the_highest_filled_state_percent": {"Pt 5d": 53, "O 2p": 45, "the rest": 2}, "shares_of_the_lowest_empty_state_percent": {"Pt 5d": 57, "O 2p": 19, "C 2p": 13, "the rest": 11}}, "structure": {"cell": {"a": 11.438, "b": 5.02, "c": 6.089, "beta": 116.47}, "sites": [["K", "4i", 0.1956, 0, 0.7109], ["Pt", "2a", 0, 0, 0], ["C", "4i", 0.4976, 0, 0.7654], ["O", "4i", 0.3845, 0, 0.1826], ["O", "8j", 0.072, 0.281, 0.2672]], "relaxed_in": "r²SCAN", "starting_structure": "a calculated one from the Alexandria database"}, "ground_state": {"method": "r²SCAN", "program": "our DFT code", "energy_above_hull_meV_per_atom": 22, "magnetic_order": "none"}, "notes_on_the_results": {"notes": ["The highest energy at which K 3p holds most of the states is −12.37 eV, and the next band begins 1.80 eV above that."]}, "run_times": {"this_property": ["Our DFT code, r²SCAN single point with density of states (11 atoms, 180 k-points, 1,440-point k-mesh for the density of states): 32 s on 16 vCPUs (Intel Xeon)."]}}